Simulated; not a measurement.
{"formula": "Na4In3GaO8", "space_group": "R-3m", "property": "band gap", "method": {"name": "HSE06, without phonons or spin–orbit coupling, but for the values that name the coupling", "program": "dft", "known_error": "In our tests on 31 oxides and halides of Zn, Cd, Ga, In, Ge, Sn or Sb, HSE06's gap was nearly always narrower than the measured one, by 0.55 eV on average."}, "notes": ["Whether the gap is direct is left open, since the calculated cell is nearly 4 copies of a smaller one, whose bands it folds together."], "structure": {"cell": {"a": 6.359, "c": 16.231}, "sites": [["Na", "3a", 0, 0, 0], ["Na", "9e", 0.5, 0, 0], ["In", "9d", 0.5, 0, 0.5], ["Ga", "3b", 0, 0, 0.5], ["O", "6c", 0, 0, 0.2388], ["O", "18h", 0.1579, 0.8421, 0.5692]], "relaxed_in": "r²SCAN", "starting_structure": "a calculated one from the Alexandria database"}, "values": {"band_gap_eV": 3.75, "gap_type": null, "least_direct_gap_eV": null, "band_gap_with_spin_orbit_eV": 3.75}, "ground_state": {"method": "r²SCAN", "program": "dft", "energy_above_hull_meV_per_atom": 28, "band_gap_eV": 2.82, "magnetic_order": "none"}, "notes_on_the_results": {"notes": ["Spin–orbit coupling doesn't change the gap in r²SCAN on this structure, and so is taken not to change HSE06's."]}, "run_times": {"this_property": ["HSE06 single point (16 atoms, 4×4×4 k-mesh): 10 s on 16 vCPUs (Intel Xeon).", "r²SCAN+SOC single point with band energies (16 atoms, 4×4×4 k-mesh, with a search for the band edges over many further k-points): 11 s on 16 vCPUs (Intel Xeon).", "Together these used 5.6 vCPU-minutes.", "Of these, the runs added for a study of the band edges with spin–orbit coupling (methods run: r²SCAN+SOC) used 2.9 vCPU-minutes.", "A calculation may also rest on runs that weren't added for it."]}}